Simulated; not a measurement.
{"formula": "Ba2ZnBi2", "space_group": "Ibam", "property": "point defect", "of": {"defect": "Zn on Ba's site"}, "method": {"name": "HSE06 supercell at one k-point, with the atoms held where r²SCAN+rVV10 left them after a search in PBEsol, and corrected for its size", "program": "VASP 6.6.1, with our DFT code for the band gap and the permittivities, and pydefect 0.10.1 for the correction"}, "notes": ["Charges from +2 to −2 were calculated, in a supercell of 50 atoms whose images lie 13.4 Å apart. There, at one mean-value k-point, away from Γ, VASP relaxed 16 defect structures with PBEsol, and then, with r²SCAN+rVV10, the best at each charge that the defect held. A relaxation stops, often at its first step in the second functional, once it is predicted to gain under 4 meV more in the first or 8 meV in the second, and that gain is counted. One that runs out of steps may have up to 50 meV left. The size correction (after Kumagai and Oba) uses a static permittivity of 17 to 26 by axis.", "An electron that might trap itself beside it wasn't sought. Only the nearest neighbours are listed, so longer bonds may be left out.", "The remaining notes are on the crystal's structure and ground state.", "Without spin–orbit coupling, the gap in r²SCAN+rVV10 of a compound of Pb, Bi or Po can be far wider than the real one, as it is in PbTe and Bi₂Te₃.", "With spin–orbit coupling a gap in r²SCAN+rVV10 is usually too narrow, so it needn't be nearer the real one than the gap without."], "caution": "Some of these results are doubtful; see the notes after them.", "values": {"host_band_gap_eV": 0.55, "stable_charges": [0, -2], "transition_levels": [{"charges": "0/-2", "above_valence_band_eV": 0.3, "below_conduction_band_eV": 0.26}]}, "structure": {"cell": {"a": 7.299, "b": 14.372, "c": 7.096}, "sites": [["Ba", "8j", 0.207, 0.3647, 0], ["Zn", "4a", 0, 0, 0.25], ["Bi", "8j", 0.2088, 0.1129, 0]], "relaxed_in": "r²SCAN+rVV10", "starting_structure": "a measured one from the Crystallography Open Database"}, "ground_state": {"method": "r²SCAN+rVV10", "program": "our DFT code", "energy_above_hull_meV_per_atom": 0, "magnetic_order": "none"}, "notes_on_the_results": {"notes": ["VASP then ran HSE06 on three of the defect's structures and on the perfect cell, with the atoms held. Those are the states that were stable in r²SCAN or might become so, and the hybrid hasn't tested any other charge. The valence-band top is the perfect cell's highest level, moved by r²SCAN's step from its k-point to the true top, and the gap of 0.6 eV is HSE06's by our DFT code. Spin–orbit coupling is left out, and may narrow that gap by up to about 1 eV.", "As the Fermi level rises through the gap, the defect's charge goes from 0 to −2. (0/−2) lies 0.30 eV above the valence-band top and 0.26 eV below the conduction-band bottom. It takes more than one electron at once (negative U), and there the charge −1 lies 0.29 eV higher. No positive state was found to be stable in the gap.", "Counting from the valence-band top, the study from r²SCAN+rVV10's energies, in the same gap, has (0/−2) unsettled at 0.19 eV.", "At a charge of 0, it has 3 Bi at 2.80 to 2.86 Å and 1 Zn at 3.08 Å, where Ba had 2 Zn at 3.39 Å and 6 Bi at 3.62 to 3.68 Å (of which 1 Zn is now 3.93 Å away and 3 Bi are now 4.81 to 5.11 Å away), and lies 1.9 Å off the site. At a charge of −2, it has 2 Zn at 2.61 Å and 2 Bi at 2.96 to 3.06 Å, where Ba had 2 Zn at 3.39 Å and 6 Bi at 3.62 to 3.68 Å (of which 4 Bi are now 3.98 to 4.32 Å away), and lies 0.8 Å off the site, and 2 Zn atoms have moved 1.5 Å towards the defect's site.", "That near the conduction-band bottom, and at so high a charge, (0/−2) may not lie in the gap at all, given the error of the correction for the cell's size.", "The remaining notes are on the crystal's structure and ground state.", "Spin–orbit coupling takes the ground state's density of states at the Fermi level from 0.00 to 0.07 per eV per atom."], "on_the_method": {"known_error": "This sort of defect wasn't checked systematically, but donors' levels deeper than 0.1 eV were 0.3 eV from measured ones on average, and anion vacancies' 0.5 eV."}}, "run_times": {"this_property": ["Our DFT code, r²SCAN single point, 2 runs (10 atoms): 9 s (32 k-points) and 12 s (120 k-points) on 4 vCPUs (AMD EPYC).", "Our DFT code, r²SCAN single point with band energies (10 atoms, 72 k-points, bands at 80 k-points): 10 s on 16 vCPUs (AMD EPYC).", "Our DFT code, r²SCAN single point with band energies (10 atoms, 72 k-points, bands at 22 k-points): 17 s on 4 vCPUs (AMD EPYC).", "Our DFT code, HSE06 single point with band energies (10 atoms, 48 k-points, bands at 2 k-points): 96 s on 16 vCPUs (Intel Xeon).", "Our DFT code, r²SCAN single point with band energies (10 atoms, 48 k-points, bands at 4 k-points): 13 s on 4 vCPUs (Intel Xeon Platinum 8488C).", "Our DFT code, r²SCAN DFPT Γ-point phonons, permittivity and Born charges with their ground state (10 atoms, 120 k-points, 7×7×7 k-mesh for the density and further k-points of its own for the field's response): 11 s on one H100 GPU.", "pydefect, finite-size charge corrections, 17 runs: 2 to 4 s each on 4 vCPUs, summing to 41 s.", "Its runs, timed or not, include those on the perfect crystal, and the semilocal search for the defect's structures."]}}